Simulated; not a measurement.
{"formula": "ZrTi2Ni9", "space_group": "R-3m", "property": "phonon spectrum", "method": {"name": "harmonic phonons by finite displacements in r²SCAN", "program": "The DFT code for the forces and phonopy 4.13 for the interpolation, with our own scripts for the force constants and sums", "known_error": "In our tests on crystals that r²SCAN makes metals without moments, the entropy at 298 K was typically 2% from the measured one and at worst 13% too low (13 crystals), the highest optical frequency at Γ, without any longitudinal shift, typically 4% and at worst 14% (14), and the zone's boundary wasn't tested."}, "notes": ["The force constants are from frozen waves at 8 distinct wavevectors, on a superlattice that is at least 17 Å across.", "The electrons are smeared by 0.15 eV, which weakens any anomaly that comes from the Fermi surface.", "The sums over the modes are given whether or not the crystal survives to each temperature, and leave out anharmonicity, thermal expansion and the electrons' part.", "The k-points can move a metal's low modes far: in our tests a denser mesh raised one by half in one metal, and made a large imaginary one real in another.", "An instability that the Fermi surface causes between the calculated wavevectors could be missed, as could a weak one to a uniform strain.", "The Debye temperature is that of a Debye spectrum with the same mean frequency, and can lie far from the usual one, which rests on the sound waves.", "The dispersion's lines are in the reciprocal axes of the conventional cell, and run from Γ up to the wave that doubles the primitive cell. A point with * is interpolated, which is least sure for the lowest branches, and can make a real mode imaginary.", "Wavevectors q are in the reciprocal axes of the conventional cell."], "values": {"has_imaginary_modes": false, "highest_frequency_cm-1": 301, "optical_frequencies_at_gamma_cm-1": [128, 128, 149, 149, 151, 151, 154, 170, 170, 173, 174, 174, 196, 200, 205, 205, 208, 208, 215, 229, 232, 232, 239, 256, 260, 260, 263, 263, 268, 279, 290, 290, 292], "frequencies_at_zone_boundary_cm-1": {"q = (0, 0, 3/2)": [75, 75, 84, 84, 137, 137, 143, 160, 161, 161, 164, 168, 168, 170, 189, 189, 200, 202, 202, 205, 211, 211, 224, 225, 225, 252, 253, 269, 269, 269, 269, 272, 278, 283, 283, 301], "q = (0, 1/2, 1)": [111, 119, 126, 128, 150, 152, 152, 163, 165, 168, 173, 183, 187, 196, 198, 200, 205, 205, 207, 215, 219, 227, 227, 230, 237, 239, 246, 257, 258, 260, 261, 265, 269, 276, 278, 281], "q = (1/2, 0, 1/2)": [114, 115, 117, 118, 143, 152, 158, 163, 167, 167, 171, 189, 191, 194, 194, 197, 202, 208, 211, 222, 223, 225, 228, 233, 239, 244, 249, 250, 251, 258, 266, 266, 268, 271, 277, 286]}, "dispersion_cm-1": {"(ζ, 0, 0)": {"ζ = 0": [0, 0, 0, 128, 128, 149, 149, 151, 151, 154, 170, 170, 173, 174, 174, 196, 200, 205, 205, 208, 208, 215, 229, 232, 232, 239, 256, 260, 260, 263, 263, 268, 279, 290, 290, 292], "ζ = 3/4": [85, 91, 113, 131, 142, 143, 145, 160, 162, 163, 166, 174, 175, 182, 185, 200, 202, 205, 207, 211, 213, 218, 224, 233, 233, 236, 245, 260, 261, 266, 268, 273, 279, 279, 288, 293], "ζ = 3/2": [111, 119, 126, 128, 150, 152, 152, 163, 165, 168, 173, 183, 187, 196, 198, 200, 205, 205, 207, 215, 219, 227, 227, 230, 237, 239, 246, 257, 258, 260, 261, 265, 269, 276, 278, 281]}, "(ζ, ζ, 0)": {"ζ = 0": [0, 0, 0, 128, 128, 149, 149, 151, 151, 154, 170, 170, 173, 174, 174, 196, 200, 205, 205, 208, 208, 215, 229, 232, 232, 239, 256, 260, 260, 263, 263, 268, 279, 290, 290, 292], "ζ = 1/3*": [123, 126, 134, 138, 146, 146, 151, 161, 165, 172, 173, 179, 186, 188, 200, 204, 205, 207, 216, 222, 222, 227, 231, 235, 240, 245, 248, 249, 255, 256, 258, 262, 264, 272, 273, 282], "ζ = 1/2": [111, 119, 126, 128, 150, 152, 152, 163, 165, 168, 173, 183, 187, 196, 198, 200, 205, 205, 207, 215, 219, 227, 227, 230, 237, 239, 246, 257, 258, 260, 261, 265, 269, 276, 278, 281]}, "(0, 0, ζ)": {"ζ = 0": [0, 0, 0, 128, 128, 149, 149, 151, 151, 154, 170, 170, 173, 174, 174, 196, 200, 205, 205, 208, 208, 215, 229, 232, 232, 239, 256, 260, 260, 263, 263, 268, 279, 290, 290, 292], "ζ = 3/4*": [42, 42, 87, 111, 111, 142, 142, 149, 157, 157, 169, 169, 171, 181, 181, 196, 200, 206, 206, 208, 208, 218, 227, 229, 229, 239, 253, 263, 263, 267, 267, 267, 280, 287, 287, 297], "ζ = 3/2": [75, 75, 84, 84, 137, 137, 143, 160, 161, 161, 164, 168, 168, 170, 189, 189, 200, 202, 202, 205, 211, 211, 224, 225, 225, 252, 253, 269, 269, 269, 269, 272, 278, 283, 283, 301]}}, "density_of_states": {"bin_width_cm-1": 20, "percent_of_modes": [0, 0, 0, 1, 2, 3, 6, 10, 13, 10, 13, 13, 9, 15, 5, 0]}, "mean_frequency_cm-1": 204, "mean_frequency_by_element_cm-1": {"Zr": 191, "Ti": 218, "Ni": 203}, "debye_temperature_of_the_mean_frequency_K": 392, "widest_gap_cm-1": 0, "zero_point_energy_meV_per_atom": 38.0, "vibrational_free_energy_meV_per_atom": {"50 K": 38, "100 K": 36, "200 K": 23, "298 K": -1, "600 K": -115, "1000 K": -326}, "vibrational_entropy_J_per_K_mol_atoms": {"50 K": 1.1, "100 K": 6.6, "200 K": 18.6, "298 K": 27.3, "600 K": 44.0, "1000 K": 56.6}, "isochoric_heat_capacity_J_per_K_mol_atoms": {"50 K": 3.6, "100 K": 12.9, "200 K": 20.7, "298 K": 22.9, "600 K": 24.4, "1000 K": 24.8}, "isochoric_specific_heat_at_298_K_J_per_g_K": 0.384, "mean_on_site_force_constant_N_per_m": {"Zr": 217, "Ti": 140, "Ni": 152}, "rms_displacement_along_one_axis_at_298_K_Å": {"Zr": 0.06, "Ti": 0.068, "Ni": 0.067}, "rms_displacement_along_one_axis_at_0_K_Å": {"Zr": 0.033, "Ti": 0.042, "Ni": 0.039}, "rms_displacement_by_axis_at_298_K_Å": {"Zr": {"c": 0.063, "perpendicular to c": 0.058}, "Ti": {"c": 0.069, "perpendicular to c": 0.067}, "Ni": {"c": 0.066, "perpendicular to c": 0.067}}}, "structure": {"cell": {"a": 5.125, "c": 18.794}, "sites": [["Zr", "3a", 0, 0, 0], ["Ti", "6c", 0, 0, 0.2188], ["Ni", "9e", 0.5, 0, 0], ["Ni", "18h", 0.1587, 0.8413, 0.5545]], "relaxed_in": "r²SCAN", "starting_structure": "a calculated one from the Materials Project"}, "ground_state": {"method": "r²SCAN", "program": "dft", "energy_above_hull_meV_per_atom": 21, "magnetic_order": "none"}, "notes_on_the_results": {"notes": ["The zone's boundary is listed only where a wave doubles the cell. The softest mode there has 67% of its kinetic energy on Ni and 30% on Zr, and moves the atoms mostly perpendicular to c. Zr moves furthest.", "The spectrum has no gap wider than 6 cm⁻¹."]}, "run_times": {"this_property": ["r²SCAN single point (12 atoms, 864 k-points): 36 s on 4 vCPUs (AMD EPYC).", "r²SCAN single point, 82 runs: from 56 s (12 atoms, 864 k-points) to 11 min (48 atoms, 216 k-points) on 16 vCPUs, summing to 7.5 h.", "phonopy, phonon spectrum and thermal properties from given force constants (12 atoms): 2 s on 4 vCPUs (AMD EPYC).", "phonopy, phonon density of states from given force constants (12 atoms): 2 s on 4 vCPUs (AMD EPYC).", "phonopy, phonon dispersion from given force constants (12 atoms): 2 s on 4 vCPUs (AMD EPYC).", "Together these used 121 vCPU-hours."]}}